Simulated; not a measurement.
{"material": "amorphous Ge₃₉Si₂₄Te₃₇", "family": "selector and phase-change alloys", "design": {"base": "Te", "second": "Si", "second_percent": 24, "third": "Ge", "third_percent": 39, "fourth": null, "fourth_percent": 0}, "nominal_atomic_percent": {"Ge": 39.0, "Si": 24.0, "Te": 37.0}, "method": "A learned potential (a NEP) cooled 6 melts of about 100 atoms (starting temperature 1200 K) at 0.7 K/ps, under 0.3 GPa, and another, PET-MAD, annealed them. r²SCAN+rVV10 then relaxed each glass's atoms and volume at 0 K. The melts were cooled under a load, which was chosen to bring six trial glasses near their measured densities. So fast a quench leaves more disorder than a real glass has, and the composition may really crystallise or unmix. The cells were relaxed in r²SCAN+rVV10 at one k-point, without spin, first by VASP and then more tightly by our DFT code, which moved a cell's atoms by up to 0.90 Å. The density, the neighbours, the spectrum and HSE06's levels are our DFT code's, of the cells as it left them. The moduli, the formation energy and any dielectric constant are VASP's, of the cells as VASP had left them. A cell counts as relaxed if no force is over 0.15 eV/Å. A learned potential proposes how the ions follow a strain or a field, and directions in which it slides are pinned. That can leave one cell's modulus a fifth too high. The moduli are Voigt's averages, an upper bound. Neighbours are counted within 0.4 Å of the sum of their covalent radii but not across four-membered rings, and their means are over the atoms. The mean bond length averages each kind of bond's median. The formation energy is from the elements' crystals and molecules, whose runs had their own cutoff and k-meshes, with no correction. The electrons' responses are plain r²SCAN's. The spectrum is our DFT code's, of independent electrons on a 2×2×2 mesh, with the empty bands raised by HSE06's shift. Tauc's line is fitted where α is 100,000 to 400,000 per cm. The index is at 1550 nm, from that spectrum alone. The index leaves out the defects' absorption, below the Tauc gap or under 0.25 eV in r²SCAN. A nearly gapless cell's index can be a fifth from the others'. In plain r²SCAN the mean gap of the cells is 0.35 eV at Γ, but 0.17 eV on the spectrum's mesh, so a gap at Γ can overstate a cell's band gap.", "check_against_measurements": {"summary": "Against measurements on chalcogenide films and glasses, this method's mean error, and its root-mean-square error in a change, were: density 3% low and 4% (32 cases, and 1 with no value); Young's modulus 14% low and 20% (32 cases); index 7% high and 11% (18 cases); dielectric constant κ 4% high and 24% (8 cases, and 2 with no value); Tauc gap 22% low and 29% (27 cases). Over amorphous materials of all sorts, they were 1% high and 2% for 50 bond lengths, and 1% high and 13% for 53 coordination numbers. Between like materials the Tauc gap did no better than predicting no change. There were too few cases to judge dielectric constant κ. No formation energy or thermal conductivity was compared. The check didn't have our DFT code's relaxation, spectra and levels, so the errors with those are untested.", "properties": {"density": {"bar": "met", "least_change_taken_as_resolved": "10%"}, "Young's modulus": {"bar": "missed, with an error in a change of 20%, against a bar of 13% and 44% for predicting no change", "least_change_taken_as_resolved": "22%"}, "refractive index": {"bar": "missed, with an error in a change of 11%, against a bar of 3.5% and 22% for predicting no change", "least_change_taken_as_resolved": "13%"}, "mean bond length": {"bar": "missed, with an error in a change of 2.7% among films, against a bar of 2% and 22% for predicting no change", "least_change_taken_as_resolved": "4%"}, "mean coordination number": {"bar": "missed, with an error in a change of 13% (15% among films), against a bar of 10% and 69% for predicting no change", "least_change_taken_as_resolved": "17%"}}, "failed": {"Tauc gap, between like materials": "an error in a change of 29%, against a bar of 9% and 24% for predicting no change"}}, "density_g_per_cm3": {"mean": 4.862, "standard_error": 0.031, "cells": 6}, "youngs_modulus_gpa": null, "refractive_index": {"mean": 4.285, "standard_error": 0.071, "cells": 6}, "tauc_gap_ev": {"mean": 0.6, "standard_error": 0.033, "cells": 6}, "mean_coordination": {"mean": 3.263, "standard_error": 0.01, "cells": 6}, "mean_bond_length_angstrom": {"mean": 2.537, "standard_error": 0.005, "cells": 6}, "formation_energy_ev_per_atom": {"mean": 0.103, "standard_error": 0.005, "cells": 6}, "reuss_lower_bound_on_youngs_modulus_gpa": null, "neighbours": {"Ge": {"Ge": {"number": 1.547, "median_distance_angstrom": 2.504}, "Si": {"number": 0.923, "median_distance_angstrom": 2.415}, "Te": {"number": 1.286, "median_distance_angstrom": 2.693}}, "Si": {"Ge": {"number": 1.5, "median_distance_angstrom": 2.415}, "Si": {"number": 1.111, "median_distance_angstrom": 2.348}, "Te": {"number": 1.389, "median_distance_angstrom": 2.536}}, "Te": {"Ge": {"number": 1.356, "median_distance_angstrom": 2.693}, "Si": {"number": 0.901, "median_distance_angstrom": 2.536}}}, "spectrum": {"note": "Near and below the gap it includes the defect states that so fast a quench leaves. There one cell's transition can dominate, and so coarse a mesh can exaggerate it. Points that those lowest transitions dominate are left out.", "photon_energy_ev": [0.1, 1.1, 1.6, 2.1, 2.6, 3.1, 3.6], "epsilon_2": [0.0, 5.875, 8.696, 11.331, 13.616, 15.537, 16.06]}, "each_cells_hse06_gap_between_levels_at_gamma_ev": [0.745, 0.523, 0.671, 0.376, 0.343, 0.615], "hse06_shift_of_the_spectrum_ev": 0.278, "each_cells_refractive_index": [4.359, 4.428, 4.117, 4.076, 4.521, 4.22], "static_dielectric_constant": null, "notes_on_the_results": {"why_null": "Values of youngs_modulus_gpa and reuss_lower_bound_on_youngs_modulus_gpa that aren't known to be sound are left out.", "remarks": ["Cell 2 gave no response to a field. As VASP had left it, its gap in r²SCAN is under 0.25 eV on the spectrum's finer mesh, which is too narrow for a finite field, and its response is left out.", "Cell 3 gave no response to a field. As VASP had left it, its gap in r²SCAN is under 0.25 eV on the spectrum's finer mesh, which is too narrow for a finite field, and its response is left out.", "Cell 4 gave no response to a field. As VASP had left it, its gap in r²SCAN is under 0.25 eV, which is too narrow for a finite field.", "HSE06's highest filled and lowest empty levels at Γ may be a defect's.", "HSE06's shift is how much further apart it puts the six levels on each side of the gap, on average, than r²SCAN does.", "Tauc's line is fitted to the cells' mean r²SCAN spectrum of independent electrons, raised by HSE06's shift, where α is 100,000 to 400,000 cm⁻¹.", "The cells that have a spectrum have a mean density of 4.862 g/cm³.", "These cells' mean spectrum absorbs at the index's wavelength (α is about 50,000 cm⁻¹), so that figure is the real part."]}, "run_times": ["melt and quench on a learned NEP in LAMMPS, and an anneal on PET-MAD-S 1.6, 6 runs (100 atoms): 1,316 to 1,914 s each on 4 vCPUs (AMD EPYC).", "r²SCAN+rVV10 relaxation in our DFT code, 6 runs (100 atoms): 47 to 188 s each on 8 vCPUs (AMD EPYC, Intel Xeon).", "r²SCAN optical spectrum and HSE06 levels in our DFT code, 6 runs (100 atoms): 121 to 165 s each on 16 vCPUs (AMD EPYC)."]}